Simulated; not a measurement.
{"property": "binding energies and charge levels of a defect pair", "host": "wurtzite GaN", "formula": "GaN", "space_group": "P6_3mc", "defect": "F on a site of N next to Mg on a site of Ga", "symbol": "F_N–Mg_Ga", "method": "The defects' values and the gaps are calculated by DFT, and not measured. The main ones are the hybrid HSE06's, with r²SCAN's beside them where those were obtained. The program is the DFT code, a plane-wave PAW code, at 420 eV, with one mean-value k-point in each supercell. In every functional the cell is held at r²SCAN's lattice, and the host's sites and the distances between them are r²SCAN's. At each charge r²SCAN relaxed many starts in the small cell (sites, bonds made or broken, spins and random moves), and the best of those in the main cell. HSE06 then relaxed the best few at the charges that might be stable, with further starts where a carrier might settle on one atom. Charged cells have Kumagai and Oba's correction (Phys. Rev. B 89, 195205), by our own code, with the static permittivity. Band edges are the perfect crystal's in the same functional, a hybrid's from a coarse mesh plus r²SCAN's change to a fine one, and they aren't shifted to the measured gap. As a check of the size, r²SCAN's lowest structures were relaxed again in the large cell. There is no spin–orbit coupling, dispersion term or vibrational energy. Each run's spin is collinear and fixed. Open shells with no net spin were tried only on dangling bonds in a covalent crystal, or where some moments had turned over by themselves. Holes on separate anions were mostly tried only with parallel spins, so their net spin is undecided.", "known_error": "Against 60 measured levels of pairs, most of them in Si and none a deep one in an oxide, this method's HSE06 missed by 0.09 eV on average and by at most 0.42, so close levels or spins may be in the wrong order, and 14 of the 60 came out metastable or at or beyond a band's edge. Against 18 measured binding energies HSE06 missed by 0.21 eV on average and by at most 0.74, nearly always binding too strongly. Other functionals' values weren't checked against measurements. Levels in wide-gap oxides and nitrides are probably less sure, since they move with the share of exact exchange. The large cell moved about 95% of r²SCAN's levels and bindings by 0.09 eV or less, though it tends to move a layered host's further. Searching 61 defects again, with three times the random moves, found a lower state in HSE06 for 5 of them, by 0.2 to 0.5 eV, and at 7 of 183 stable charges.", "definitions": "The two parts are nearest neighbours of their kinds of site, and an interstitial lies beside its partner or on an atom beside it. A binding energy is the separate parts' energy less the pair's, so it's positive where they attract. At a fixed charge the parts share it in the cheapest way that their counted states allow, which may leave a hole (h⁺) or an electron (e⁻) to the crystal. At a given Fermi level each has its own stable charge, and electrons come and go at that level. A neutral defect is the lowest of its neutral state and its charged ones with their carriers given to the crystal, at the band's edge or self-trapped. Each charge has the lowest sites, shape and spin that were found for it, so a level may join states on unlike sites. Levels are thermodynamic. Stable charges, structures and unlabelled values are HSE06's. A level at or just beyond an edge is of a localised state, and may lie inside the real gap, above all where HSE06's is too narrow. Another functional's values are for the same charges, from its own valence band, and may lie outside its own gap. They're left out where no such state was obtained in it, or its lowest isn't counted. A state isn't counted if a carrier has over 30% of its weight spread on the far half of the atoms, so shallow, hydrogen-like levels are missing, and such a donor or acceptor shows as charged across the gap. Nor is one in which the host breaks down at an extreme charge, by joining its anions with more holes than the parts bring or by further atoms leaving their sites, though most that have a milder charge's shape do count, as do most pairs with v_O at +2. Such states weren't searched in full. A state's energy is its cell's less the perfect cell's, with its electrons exchanged at the valence band's top and no reservoir for its atoms. Its nearest atoms are in Å from its middle. An atom's moment is the spin in its share of the cell, which can be a neighbour's dangling bond's. A small v is a vacancy.", "notes_with_values_in_HSE06_unless_they_name_another_method": [], "band_gap_eV": {"HSE06": 3.2, "r2SCAN": 2.35}, "binding_energies": {"at_fixed_charge": [{"reaction": "F_N(+2) + Mg_Ga(-1) → F_N–Mg_Ga(+1)", "binding_eV": {"HSE06": 1.49, "r2SCAN": 1.46, "r2SCAN_in_the_large_cell": 1.44}}, {"reaction": "F_N(0) + Mg_Ga(-1) → F_N–Mg_Ga(-1)", "binding_eV": {"HSE06": 0.75, "r2SCAN": 0.74, "r2SCAN_in_the_large_cell": 0.74}}], "by_fermi_level_in_HSE06": [{"fermi_level": "the valence band's top", "reaction": "F_N(+2) + Mg_Ga(0) + e⁻ → F_N–Mg_Ga(+1)", "binding_eV": {"HSE06": 1.36}}, {"fermi_level": "mid-gap", "reaction": "F_N(+2) + Mg_Ga(-1) → F_N–Mg_Ga(+1)", "binding_eV": {"HSE06": 1.49}}, {"fermi_level": "the conduction band's bottom", "reaction": "F_N(0) + Mg_Ga(-1) → F_N–Mg_Ga(-1)", "binding_eV": {"HSE06": 0.75}}], "between_neutral_defects_in_HSE06": {"binding_eV": {"HSE06": 3.53}, "with_their_carriers_in_the_crystal": ["F_N–Mg_Ga(+1)"]}, "further_apart_in_r2SCAN": {"charge": 1, "about": "Some pairings beyond nearest neighbours, on the nearest pair's kinds of site, each relaxed once at its spin, with no search. A negative energy means that it's bound more strongly.", "pairings": [{"sites_apart_Å": 3.23, "energy_above_the_nearest_pair_eV": {"r2SCAN": 0.54}}, {"sites_apart_Å": 3.73, "energy_above_the_nearest_pair_eV": {"r2SCAN": 0.69}}, {"sites_apart_Å": 3.74, "energy_above_the_nearest_pair_eV": {"r2SCAN": 0.7}}, {"sites_apart_Å": 4.54, "energy_above_the_nearest_pair_eV": {"r2SCAN": 0.74}}, {"sites_apart_Å": 4.54, "energy_above_the_nearest_pair_eV": {"r2SCAN": 0.75}}]}}, "stable_charges_in_HSE06": [1, -1], "charge_transition_levels": [{"transition": "(+1/-1)", "above_valence_band_eV": {"HSE06": 3.05, "r2SCAN": 2.45, "r2SCAN_in_the_large_cell": 2.44}, "below_conduction_band_in_HSE06_eV": 0.14}], "levels_of_metastable_charges_between": [{"transition": "(0/-1)", "above_valence_band_eV": {"HSE06": 2.83, "r2SCAN": 2.26}, "below_conduction_band_in_HSE06_eV": 0.36}], "parts_alone": {"F_N": {"stable_charges_in_HSE06": [2, 0], "charge_transition_levels": [{"transition": "(+2/0)", "above_valence_band_eV": {"HSE06": 2.68, "r2SCAN": 2.09, "r2SCAN_in_the_large_cell": 2.09}, "below_conduction_band_in_HSE06_eV": 0.51}], "levels_of_metastable_charges_between": [{"transition": "(+2/+1)", "above_valence_band_eV": {"HSE06": 2.89, "r2SCAN": 2.27, "r2SCAN_in_the_large_cell": 2.28}, "below_conduction_band_in_HSE06_eV": 0.31}, {"transition": "(+1/0)", "above_valence_band_eV": {"HSE06": 2.48, "r2SCAN": 1.91, "r2SCAN_in_the_large_cell": 1.91}, "below_conduction_band_in_HSE06_eV": 0.72}]}, "Mg_Ga": {"stable_charges_in_HSE06": [0, -1], "charge_transition_levels": [{"transition": "(0/-1)", "above_valence_band_eV": {"HSE06": 0.13}, "below_conduction_band_in_HSE06_eV": 3.07}]}}, "states": [{"method": "HSE06", "charge": 1, "stable_for_fermi_levels_eV": [0.0, 3.05], "net_spin_μB": 0, "structure": "One F lies on a 4-fold site of N, with 1 Mg at 2.07 Å and 3 Ga at 2.18 to 2.30 Å. One Mg lies on a 4-fold site of Ga, with 3 N at 2.00 to 2.01 Å and 1 F at 2.07 Å. Those two atoms are 2.07 Å apart.", "energy_eV": {"HSE06": 1433.804}, "of_which_Kumagai_Oba_correction_eV": 0.124, "nearest_atoms": ["F 0.85 -0.49 -0.32", "Mg -0.85 0.49 0.32", "N -2.44 -0.52 -0.36", "N -0.77 2.37 -0.36", "N -0.77 0.44 2.33", "Ga 0.81 -2.56 0.40", "Ga 2.62 0.58 0.40", "Ga 0.80 -0.46 -2.62"], "next_state_found": {"method": "HSE06", "higher_by_eV": {"HSE06": 0.06}, "net_spin_μB": 0, "structure": "One F lies on a 4-fold site of N, with 1 Mg at 2.10 Å and 3 Ga at 2.21 to 2.22 Å. One Mg lies on a 4-fold site of Ga, with 3 N at 2.00 Å and 1 F at 2.10 Å. Those two atoms are 2.10 Å apart."}}, {"method": "HSE06", "charge": 0, "stable_for_fermi_levels_eV": null, "net_spin_μB": 1, "structure": "One F lies 0.66 Å from a 4-fold site of N, with 1 Mg at 1.99 Å and 2 Ga at 2.02 to 2.03 Å. One Mg lies on a 4-fold site of Ga, with 1 F at 1.99 Å and 3 N at 2.01 to 2.02 Å. Those two atoms are 1.99 Å apart. Its largest moments, in μB, are 0.39 on Ga and 0.13 on F.", "energy_eV": {"HSE06": 1437.074}, "of_which_Kumagai_Oba_correction_eV": 0}, {"method": "HSE06", "charge": -1, "stable_for_fermi_levels_eV": [3.05, 3.2], "net_spin_μB": 0, "structure": "One F lies between the sites, with 2 Ga at 1.89 to 2.21 Å and 1 Mg at 1.92 Å. One Mg lies on a 4-fold site of Ga, with 1 F at 1.92 Å and 3 N at 2.01 to 2.03 Å. A 4-fold site of N is empty, 1.05 Å from the F and 2.05 Å from the Mg. Those two atoms are 1.92 Å apart.", "energy_eV": {"HSE06": 1439.909}, "of_which_Kumagai_Oba_correction_eV": 0.192, "nearest_atoms": ["F 0.41 0.22 -0.62", "Mg -1.04 0.39 0.63", "Ga 0.78 -2.27 0.69", "Ga 2.18 0.12 0.69", "Ga 0.60 -0.56 -2.33", "N -2.62 -0.64 -0.06", "N -0.95 0.30 2.66", "N -1.01 2.30 -0.04", "N -1.04 0.35 -2.72", "N 2.22 2.06 0.03"], "next_state_found": {"method": "HSE06", "higher_by_eV": {"HSE06": 0.03}, "net_spin_μB": 0, "structure": "One F lies 0.99 Å from a 4-fold site of N, with 1 Mg at 1.89 Å and 2 Ga at 1.90 to 2.25 Å. One Mg lies on a 4-fold site of Ga, with 1 F at 1.89 Å and 3 N at 2.00 to 2.02 Å. Those two atoms are 1.89 Å apart."}}], "search": {"charges_tried": [-3, -2, -1, 0, 1, 2, 3], "r2SCAN_relaxations_in_the_small_cell": 351, "r2SCAN_relaxations_in_the_main_cell": 33, "HSE06_relaxations": 11}, "host_crystal": {"lattice": "relaxed in r²SCAN", "primitive_cell_Å": ["3.1830 0.0000 0.0000", "-1.5915 2.7566 0.0000", "0.0000 0.0000 5.1833"], "atoms_Å": ["Ga 0.0000 1.8377 0.0001", "Ga 1.5915 0.9189 2.5917", "N 0.0000 1.8377 1.9530", "N 1.5915 0.9189 4.5447"], "static_permittivity_in_r2SCAN_xx_yy_zz": [9.6, 9.6, 10.6], "supercells": {"small": {"atoms": 72, "nearest_image_Å": 9.9}, "main": {"atoms": 156, "nearest_image_Å": 12.6, "matrix": [[3, -1, 1], [-2, -3, 2], [1, -2, -2]], "k_point": [0.23, 0.27, 0.25]}, "large": {"atoms": 312, "nearest_image_Å": 16.4}}}, "run_times": ["search of many r²SCAN relaxations, four at a time, in the small cell, 11 runs (72 atoms): 579 to 1,196 s each on 16 vCPUs (AMD EPYC).", "r²SCAN relaxation, in the main cell, 40 runs: 49 to 383 s each on 8 vCPUs (AMD EPYC, Intel Xeon).", "HSE06 band edges, in the primitive cell (4 atoms): 11 s on 32 vCPUs (AMD EPYC).", "r²SCAN band edges, in the primitive cell, 2 runs (4 atoms): 6 to 9 s each on 32 vCPUs (AMD EPYC).", "HSE06 relaxation, in the main cell, 12 runs: 6 to 15 s each on one H100.", "r²SCAN relaxation, in the large cell: 58 s on 32 vCPUs (AMD EPYC).", "r²SCAN relaxation, in the large cell, 2 runs: 6 to 7 s each on one H100."]}